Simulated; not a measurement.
{"formula": "PaOBr", "space_group": "P2/m", "property": "orbital make-up of the electronic states", "method": {"name": "r²SCAN+rVV10, with Löwdin's projections of the states", "program": "our DFT code", "known_error": "In our tests on 61 crystals, our DFT code and VASP agreed within 0.05 eV on a centre and 1 point on a share nine times in ten, but another choice of orbitals often changes a share by 10 to 60% of itself, and typically moves a centre by 0.1 eV, or by 0.3 for an early metal's d and 0.7 for a metal's p."}, "notes": ["Our DFT code projects the states on free atoms' orbitals, made orthogonal by Löwdin's method, and our own script averages over energy, so counts and shares are approximate.", "A shell's centre is the mean energy of the middle 80% of its filled states, over all its element's atoms, and its marks are the means around their 10% and 90% points. Its count includes its share of the bonds, so a formally empty shell has one too.", "What a shell has below the lowest energy that is counted, as in the 2s bands of N, O and F, is left out, so its count can be short.", "Energies are from the valence-band top, and states are counted down to −12 eV. A shell may have gaps between its marks, so its centre is a mean and needn't be a level. Weight in a distant band can pull a mark far out, and the centre too.", "In reality the 5f states of Pa are much changed by spin–orbit coupling and by correlation, which are left out, so their figures are only a rough guide.", "The shares of the highest filled and the lowest empty state are means over any states that are degenerate with them. Those within 0.3 eV can differ, since a flatter band nearby can outweigh that state.", "The rest of the states lies in shells that aren't named, such as most elements' outer s, or in no orbital, as between the atoms. Most metals' empty p shells aren't projected on, so their neighbours' counts and shares take in part of that weight.", "The d shell of Pa is wide enough to take in part of the neighbours' states, so its weight in the filled states can be too high.", "These states are calculated without spin–orbit coupling, which would split Br 4p.", "The remaining notes are on the crystal's structure and ground state.", "Few compounds of Pa have been made, so a missing competing phase is likelier than usual.", "A partly filled 5f shell has several states in r²SCAN, and a calculation can end in one that is up to 0.1 eV per atom above the lowest, with another gap and another ranking of the magnetic orders. An order of the 5f electrons can distort a crystal far more here than it really does: in our tests it strained a cubic one by 3.5%.", "r²SCAN puts the filled 5f levels of protactinium too high and the empty ones too low, so the real gap may be much wider than r²SCAN's, as it was by 1.5 to 2 eV in our tests of three dioxides.", "r²SCAN+rVV10 can choose the wrong magnetic order, or give one to a crystal that really has none."], "caution": "The crystal's structure or ground state is in some doubt; see the notes after the results.", "structure": {"cell": {"a": 6.799, "b": 3.928, "c": 10.237, "beta": 103.32}, "sites": [["Pa", "2m", 0.1194, 0, 0.3638], ["Pa", "2n", 0.3713, 0.5, 0.636], ["O", "2m", 0.2027, 0, 0.6076], ["O", "2n", 0.3071, 0.5, 0.3995], ["Br", "2m", 0.385, 0, 0.1578], ["Br", "2n", 0.1119, 0.5, 0.8462]], "relaxed_in": "r²SCAN+rVV10", "starting_structure": "a calculated one from the Alexandria database"}, "values": {"filled_shells": {"Pa 6d": {"electrons_per_atom": 1.8, "centre_eV": -4.99, "lower_mark_eV": -7.4, "upper_mark_eV": -0.5}, "Pa 5f": {"electrons_per_atom": 1.8, "centre_eV": -1.43, "lower_mark_eV": -6.3, "upper_mark_eV": -0.1}, "O 2p": {"electrons_per_atom": 4.5, "centre_eV": -6.52, "lower_mark_eV": -7.5, "upper_mark_eV": -5.0}, "Br 4p": {"electrons_per_atom": 5.2, "centre_eV": -4.81, "lower_mark_eV": -6.0, "upper_mark_eV": -4.2}}, "shares_within_0.3_eV_of_the_valence_band_top_percent": {"Pa 5f": 86, "Pa 6d": 10, "Br 4p": 2, "O 2p": 1, "the rest": 1}, "shares_within_0.3_eV_of_the_conduction_band_bottom_percent": {"Pa 5f": 85, "Pa 6d": 10, "Br 4p": 2, "O 2p": 1, "the rest": 2}, "shares_of_the_highest_filled_state_percent": {"Pa 5f": 78, "Pa 6d": 16, "Br 4p": 3, "O 2p": 2, "the rest": 2}, "shares_of_the_lowest_empty_state_percent": {"Pa 5f": 89, "Pa 6d": 7, "O 2p": 1, "Br 4p": 1, "the rest": 2}}, "ground_state": {"method": "r²SCAN+rVV10", "program": "our DFT code", "energy_above_hull_meV_per_atom": 11, "magnetic_order": "antiferromagnetic"}, "notes_on_the_results": {"notes": ["The remaining notes are on the crystal's structure and ground state.", "The crystal's relaxation moved far from the starting structure.", "The crystal's relaxation began in space group C2/m with 6 atoms in the primitive cell, and didn't keep that symmetry.", "Learned potentials relaxed some other structures of this formula and put them higher, and DFT didn't calculate them, so one may still be lower.", "The ground state's moments on protactinium are the spins alone, without the orbital moments that spin–orbit coupling brings. The real moments on protactinium, and their order, may be quite different, or they may vanish.", "Against the structure on which the magnetic orders were first compared, the lowest one's relaxation shifts atoms by up to 0.06 Å.", "The starting and relaxed structures are both distorted forms of one more symmetric crystal, but about different axes of it. The given structure, and any values by direction, are those of one domain of that distortion. A mixture of domains, or warmth, could average the distortion out."]}, "run_times": {"this_property": ["Our DFT code, r²SCAN+rVV10 single point with density of states (24 atoms, 72 k-points, 420-point k-mesh for the density of states, spin-polarised): 25 min on 16 vCPUs (AMD EPYC)."]}}